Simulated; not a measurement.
{"formula": "YZnIn", "space_group": "P6_3mc", "property": "electric field gradients and quadrupole couplings", "method": {"name": "r²SCAN", "program": "dft", "known_error": "In our tests on 74 crystals, 83 quadrupole couplings of various elements lay typically 10% from the measured ones, and within 25% four times in five, though small ones can be far off."}, "notes": ["The gradients are for atoms at rest. Vzz is the tensor's principal value of largest size. A coupling is the size of eQVzz/h, for the isotope's tabulated quadrupole moment Q (Stone, IAEA, INDC(NDS)-0833, 2021).", "Spin–orbit coupling is left out, which can move the gradients at and beside In. In our tests it moved some heavy elements' by next to nothing, and Bi's in Bi₂Se₃ by over half."], "caution": "Some of these results are doubtful; see the notes after them.", "values": {"sites": {"Y": {"Vzz_1e21_V_per_m2": -3.55, "asymmetry": 0.0}, "Zn": {"Vzz_1e21_V_per_m2": 2.64, "asymmetry": 0.0, "isotope": "67Zn", "quadrupole_coupling_size_MHz": 7.79, "highest_NQR_line_MHz": 2.34}, "In": {"Vzz_1e21_V_per_m2": 6.99, "asymmetry": 0.0, "Vzz_axis": "along c (towards a neighbouring Zn)", "isotope": "115In", "quadrupole_coupling_size_MHz": 130, "highest_NQR_line_MHz": 21.7}}}, "structure": {"cell": {"a": 4.618, "c": 7.343}, "sites": [["Y", "2a", 0, 0, 0], ["Zn", "2b", "1/3", "2/3", 0.1923], ["In", "2b", "1/3", "2/3", 0.776]], "relaxed_in": "r²SCAN", "starting_structure": "a guess, made by putting other elements into another crystal's structure, and relaxing or resizing it with learned potentials"}, "ground_state": {"method": "r²SCAN", "program": "dft", "energy_above_hull_meV_per_atom": 0, "magnetic_order": "none"}, "notes_on_the_results": {"notes": ["By Löwdin's projections, In's p orbital along the axis of Vzz holds 0.95 electrons, and the two across it 1.05 each on average. These counts move charge from anions to cations, so they compare only between sites with like neighbours, and to about 0.03 electron. In our tests an imbalance of under 0.2 electron followed the gradient poorly.", "At Y and Zn, a coarser mesh of k-points may change the gradient by up to a quarter, or by 0.04 × 10²¹ V/m² where it is small."]}, "run_times": {"this_property": ["r²SCAN single point with electric field gradients (6 atoms, 3,564 k-points): 12 s on 16 vCPUs (AMD EPYC).", "r²SCAN single point with electric field gradients (6 atoms, 1,764 k-points): 18 s on 4 vCPUs (AMD EPYC).", "r²SCAN single point (6 atoms, 847 k-points): 16 s on 4 vCPUs (AMD EPYC).", "Together these used 5.5 vCPU-minutes."]}}